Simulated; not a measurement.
{"formula": "AlF3", "space_group": "P4/nmm", "property": "point defect", "of": {"defect": "Be on Al's site", "site": ["Al", "2c", 0.25, 0.25, 0.5876]}, "method": {"name": "r²SCAN supercell at one k-point, searched from several starting structures in PBEsol, corrected for its size, and set against HSE06's band edges", "program": "VASP 6.6.1, with our DFT code for the band edges and the permittivity, and pydefect 0.10.1 for the correction", "known_error": "Twenty-four acceptors' levels were 0.26 eV from measured ones on average, and mostly too deep; formation energies were 0.5 eV off for Schottky and Frenkel pairs, nearly all in halides, and a like calculation of neutral oxygen vacancies was 0.8 eV off."}, "notes": ["Only the nearest neighbours are listed, so longer bonds may be left out.", "The remaining notes are on the crystal's structure and ground state.", "A real form can lie above another if it is made at high pressure or temperature. DFT can also misrank two forms, as r²SCAN puts rutile above anatase, and hcp Co above bcc.", "The gap of a halide in r²SCAN is typically 25 to 35% too narrow, by our tests."], "caution": "Some of these results are doubtful; see the notes after them.", "structure": {"origin_choice": 2, "cell": {"a": 10.2, "c": 7.188}, "sites": [["Al", "2c", 0.25, 0.25, 0.0907], ["Al", "2c", 0.25, 0.25, 0.5876], ["Al", "4d", 0, 0, 0], ["Al", "8i", 0.25, 0.5864, 0.6715], ["F", "2c", 0.25, 0.25, 0.3378], ["F", "2c", 0.25, 0.25, 0.8412], ["F", "4f", 0.75, 0.25, 0.2448], ["F", "8h", 0.1267, 0.8733, 0.5], ["F", "8i", 0.25, 0.0764, 0.5887], ["F", "8j", 0.1212, 0.1212, 0.0909], ["F", "16k", 0.0516, 0.6225, 0.1629]], "relaxed_in": "r²SCAN", "starting_structure": "a measured one from the Crystallography Open Database"}, "values": {"stable_charges": null, "transition_levels": null, "formation_energy_with_fermi_level_at_valence_band_top_eV": null, "formation_energy_with_fermi_level_in_mid_gap_eV": null}, "ground_state": {"method": "r²SCAN", "program": "our DFT code", "energy_above_hull_meV_per_atom": 23, "magnetic_order": "none"}, "notes_on_the_results": {"notes": ["Charges from +1 to −1 were calculated, in a supercell of 128 atoms whose images lie 12.5 Å apart. There, at one mean-value k-point, away from Γ, VASP relaxed ten defect structures with PBEsol, and then, with r²SCAN, the best at each charge that the defect held. A relaxation stops, often at its first step in the second functional, once it is predicted to gain under 4 meV more in the first or 8 meV in the second, and that gain is counted. One that runs out of steps may have up to 50 meV left. The size correction (after Kumagai and Oba) uses a static permittivity of 4.4 to 4.8 by axis. Of three sites it is on the one that is lowest at a charge of −1, by 0.13 and 0.52 eV in PBEsol. Its other charges were started only there, and on another site its levels may differ. Of the four sites that Al has, only three were calculated.", "The band edges are HSE06's, by our DFT code, 10.0 eV apart. Aligned by the mean electrostatic potential, HSE06's valence-band top lies 1.17 eV below r²SCAN's, and its conduction-band bottom 0.25 eV above r²SCAN's, whose gap is 8.61 eV with the supercell's settings. Unless it is said below, a deep level stays put while those edges move, so its depth changes by that edge's shift.", "The defect's levels aren't settled, since at a charge of +1 a run didn't finish or didn't settle.", "The study goes on without counting those runs of the defect, so none of the numbers below is settled. As the Fermi level rises through the gap, the defect's charge goes from 0 to −1. (0/−1) lies 3.48 eV above the valence-band top and 6.55 eV below the conduction-band bottom: its hole traps itself on a single F (one with 1 Al and 1 Be neighbours). That comes from the closed shell's own orbital, counted from the band edge, which avoids the self-interaction that spreads such a carrier. This level moves with that edge, so HSE06's shift is no part of its depth. A missing state could only deepen the acceptor level.", "At a charge of −1, it has 6 F at 1.70 to 1.86 Å, where Al had 6 F at 1.77 to 1.82 Å. At a charge of 0 the defect has the trapped hole. 93% of its orbital is on one F. The F's bond to Al, of 1.72 Å, lengthens by 0.19 Å, and its bond to Be, of 1.79 Å, lengthens by 0.40 Å.", "Formation energy, not settled: −0.08 eV with the Fermi level in mid-gap (1.45 eV at the valence-band top and −5.09 eV at the conduction-band bottom), under the conditions of growth that favour the defect most, with chemical potentials, counted from the elements at 0 K, of −8.33 eV for Be and −12.12 eV for Al, in equilibrium with F₂ gas at 1000 K and 1 bar and solid BeF₂ from the Materials Project. Where the energy is below zero, the defect would form until it had moved the Fermi level.", "At a charge of 0 the defect can capture an electron from the conduction-band bottom, which frees 6.55 eV. Its luminescence isn't settled, since its levels aren't, so these numbers are only for information. The atoms then move, by 2.1 amu^½ Å in mass-weighted distance, and give 1.93 eV to phonons, so the emission peaks at 4.61 eV. Of that relaxation, 0.52 eV is the correction for the cell's size, mostly for the ions' polarisation beyond it. The motion and its forces are only those within the cell. By the forces that set off that motion, the phonons' mean energy is 71 meV, and so the Huang–Rhys factor is 27. That makes the band 0.88 eV wide at half its height in the cold, and 0.93 eV at 300 K. The two states' parabolas cross 2.8 eV up, which is the classical barrier to capture without light. Any error in HSE06's gap passes into these energies.", "At a charge of +1 at least one starting structure didn't settle, or rearranged the whole cell, and is left out.", "These further numbers aren't settled. A state at a charge of +1 isn't counted, since this method can't put a further, loosely held hole on the same footing as the trapped first one. If it is counted, then by r²SCAN's own states, at +1, 0 and −1, without the trapped one, (+1/0) lies 0.86 eV above the valence-band top.", "The remaining notes are on the crystal's structure and ground state.", "The crystal lies 23 meV per atom above another structure of this formula, a measured one (COD 1000467) in space group R-3c."]}, "run_times": {"this_property": ["Our DFT code, r²SCAN single point (64 atoms, 16 k-points): 34 s on 4 vCPUs (AMD EPYC).", "Our DFT code, HSE06 single point (64 atoms, 8 k-points): 1.8 min on 32 vCPUs (AMD EPYC).", "Our DFT code, r²SCAN single point with band energies (64 atoms, 36 k-points, bands at 4 k-points): 17 s on 16 vCPUs (AMD EPYC).", "Our DFT code, r²SCAN DFPT Γ-point phonons, permittivity and Born charges with their ground state (64 atoms, 16 k-points, further k-points of its own for the field's response): 3.8 min on 16 vCPUs (AMD EPYC).", "pydefect, finite-size charge corrections, 18 runs: 2 to 3 s each on 4 vCPUs (AMD EPYC), summing to 43 s.", "Its runs, timed or not, include those on the perfect crystal, and any on an element, but not those behind its hull of competing phases."]}}